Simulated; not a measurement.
{"formula": "C16H15BrCl3NO2", "space_group": "P-1", "property": "effective masses", "method": {"name": "r²SCAN+rVV10 without spin–orbit coupling or phonons, as the bare bands' conductivity masses, averaged over each edge's carriers at 300 K", "program": "The DFT code and BoltzTraP2 26.3.1"}, "notes": ["A carrier's mass is the harmonic mean over directions.", "The distance to the next band is the least at one k-point, among the states within 0.1 eV of the edge.", "A density-of-states mass gives the effective density of states at 300 K, and can lie under the conductivity mass where a band isn't parabolic.", "Values are capped at 50 mₑ. A heavier mass is only rough, and the interpolation's noise can make it far too light.", "Coordinates of k are in the reciprocal axes of the conventional cell.", "The remaining notes are on the crystal's structure and ground state.", "In a crystal of molecules, the gap in r²SCAN+rVV10 was typically 35 to 45% narrower than by G₀W₀ in our tests."], "structure": {"cell": {"a": 7.332, "b": 9.922, "c": 12.193, "alpha": 76.22, "beta": 80.75, "gamma": 77.05}, "sites": [["C", "2i", 0.0485, 0.2763, 0.4113], ["C", "2i", 0.0858, 0.04, 0.3566], ["C", "2i", 0.0896, 0.9231, 0.6734], ["C", "2i", 0.1028, 0.6709, 0.6705], ["C", "2i", 0.1632, 0.1315, 0.4068], ["C", "2i", 0.2175, 0.5304, 0.6549], ["C", "2i", 0.2204, 0.7855, 0.6601], ["C", "2i", 0.2283, 0.3807, 0.8612], ["C", "2i", 0.2646, 0.408, 0.7424], ["C", "2i", 0.26, 0.6954, 0.1488], ["C", "2i", 0.2856, 0.2436, 0.9193], ["C", "2i", 0.2871, 0.4887, 0.5538], ["C", "2i", 0.3611, 0.7418, 0.747], ["C", "2i", 0.3603, 0.2958, 0.6879], ["C", "2i", 0.3781, 0.1325, 0.8657], ["C", "2i", 0.4175, 0.1586, 0.7482], ["H", "2i", 0.0191, 0.7311, 0.5011], ["H", "2i", 0.0316, 0.6569, 0.7575], ["H", "2i", 0.1433, 0.3507, 0.3983], ["H", "2i", 0.1458, 0.9967, 0.706], ["H", "2i", 0.1733, 0.9381, 0.3492], ["H", "2i", 0.1564, 0.4631, 0.906], ["H", "2i", 0.2901, 0.7226, 0.8337], ["H", "2i", 0.283, 0.5495, 0.4679], ["H", "2i", 0.3427, 0.9014, 0.5223], ["H", "2i", 0.4024, 0.7007, 0.1584], ["H", "2i", 0.4199, 0.0272, 0.9156], ["H", "2i", 0.4414, 0.8248, 0.7383], ["H", "2i", 0.453, 0.2973, 0.5141], ["H", "2i", 0.4591, 0.6452, 0.7338], ["H", "2i", 0.4885, 0.0741, 0.705], ["O", "2i", 0.314, 0.0898, 0.4481], ["O", "2i", 0.3186, 0.8049, 0.5469], ["N", "2i", 0.3715, 0.3488, 0.5733], ["Br", "2i", 0.235, 0.2014, 0.0811], ["Cl", "2i", 0.1219, 0.7019, 0.2819], ["Cl", "2i", 0.1746, 0.842, 0.0438], ["Cl", "2i", 0.2669, 0.5335, 0.1096]], "relaxed_in": "r²SCAN+rVV10", "starting_structure": "a measured one from the Crystallography Open Database"}, "values": {"electron_mass_mₑ": 13, "electron_masses_by_direction_mₑ": {"at 4° from a": 5.3, "at 9° from b": 28, "at 4° from the normal to the ab plane": "over 50"}, "electron_density_of_states_mass_mₑ": 7.6, "effective_density_of_conduction_states_at_300_K_per_cm3": 5.3e+20, "conduction_bottom_at": "zone-boundary point k = (0.5, 0.5, 0.5)", "distance_to_the_next_conduction_band_eV": 0.23, "hole_mass_mₑ": 41, "hole_masses_by_direction_mₑ": {"at 20° from [01−1]": 26, "at 9° from [1−1−1]": 39, "at 11° from a": "over 50"}, "hole_density_of_states_mass_mₑ": 11, "effective_density_of_valence_states_at_300_K_per_cm3": 9.8e+20, "valence_top_at": "zone-boundary point k = (0, 0.5, 0)", "distance_to_the_next_valence_band_eV": 0.04}, "ground_state": {"method": "r²SCAN+rVV10", "program": "dft", "energy_above_hull_meV_per_atom": 257, "magnetic_order": "none"}, "notes_on_the_results": {"notes": ["Electrons, whose edge lies at the zone-boundary point k = (0.5, 0.5, 0.5): 5.29 mₑ at 4° from a, 28.2 at 9° from b and 100 at 4° from the normal to the ab plane, with a harmonic mean of 12.8. Their density-of-states mass, with all bands and valleys, is 7.65 mₑ. At the edge's own wavevector, the next band lies 0.34 eV higher. Among the states within 0.1 eV of the edge, that vertical distance falls to about 0.23 eV.", "Holes, whose edge lies at the zone-boundary point k = (0, 0.5, 0): 25.9 mₑ at 20° from [01−1], 39.3 at 9° from [1−1−1] and 110 at 11° from a, with a harmonic mean of 40.9. Their density-of-states mass, with all bands and valleys, is 11.5 mₑ. At the edge's own wavevector, the next band lies 0.11 eV lower. Among the states within 0.1 eV of the edge, that vertical distance falls to about 0.04 eV.", "The remaining notes are on the crystal's structure and ground state.", "Its volume ends 7% smaller than in the measured structure from which it began. The calculation leaves out thermal and zero-point expansion."], "on_the_method": {"known_error": "We have no test on crystals of molecules or on bands as narrow as its electrons' and holes', whose masses depend strongly on the functional, and whose real carriers often hop as small polarons."}}, "run_times": {"this_property": ["r²SCAN+rVV10 single point with band energies, 5 runs (76 atoms, 12 k-points): from 13 s (bands at 2 k-points) to 2.9 min (bands at 320 k-points) on 16 vCPUs (Intel Xeon), summing to 7.3 min.", "BoltzTraP2, band interpolation and Boltzmann transport (76 atoms, 5 bands, 110 irreducible k-points): 2 s on 4 vCPUs (Intel Xeon).", "Together these used 2.0 vCPU-hours."]}}